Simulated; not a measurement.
{"formula": "CuAlS2", "space_group": "I-42d", "property": "relaxed structure and ground state", "method": {"name": "PBE+D3", "program": "dft", "in_general": "The crystal is relaxed with density functional theory in a plane-wave PAW code, using PBE+D3, with spin. That is PBE, a GGA functional, with the D3(BJ) correction for dispersion forces. DFT starts from a learned potential's guess (PET-MAD or PET-OMat) where that lies near the starting structure, and from the starting structure too where the guess goes far. A few collinear magnetic orders are tried wherever a moment survives, and the relaxation keeps the starting symmetry unless such an order lowers it. All this is at 0 K, for perfectly ordered crystals, without zero-point energy, spin–orbit coupling or a Hubbard U."}, "values": {"volume_Å3_per_atom": 18.1, "density_g_per_cm3": 3.55, "formation_energy_eV_per_atom": -0.818, "band_gap_eV": 1.85, "least_direct_gap_eV": 1.85, "magnetic_order": "none"}, "structure": {"cell": {"a": 5.266, "c": 10.442}, "sites": [["Cu", "4a", 0, 0, 0], ["Al", "4b", 0, 0, 0.5], ["S", "8d", 0.2548, 0.25, 0.125]], "relaxed_in": "PBE+D3", "starting_structure": "a measured one from the Crystallography Open Database", "before_relaxation": {"space_group": "I-42d", "cell": {"a": 5.334, "c": 10.444}, "sites": [["Cu", "4a", 0, 0, 0], ["Al", "4b", 0, 0, 0.5], ["S", "8d", 0.268, 0.25, 0.125]]}}, "measured": ["Measured at an unlisted temperature: a = 5.334 Å and c = 10.444 Å (Brandt et al., Solid State Communications, 1973; COD 9009930). The relaxed volume is 2.5% smaller. In the measured cell, the relaxed fractional coordinates put every atom within 0.07 Å of its measured place."], "notes_on_the_results": {"notes": ["Relaxed CuAlS₂: space group I-42d, 8 atoms in the primitive cell, 18.10 Å³ per atom, 3.55 g/cm³", "Neighbours: Cu has 4 S at 2.29 Å [CuS₄ tetrahedron]. Al has 4 S at 2.26 Å [AlS₄ tetrahedron]. S has 2 Al at 2.26 Å and 2 Cu at 2.29 Å. The shortest Cu–Cu distance is 3.71 Å, Cu–Al 3.71 Å and Al–Al 3.71 Å.", "Formation energy: −0.818 eV per atom, from fcc Cu (space group Fm-3m), fcc Al (space group Fm-3m) and orthorhombic S₈ (space group Fddd).", "Magnetism: no moments survive from a start with parallel spins.", "Band gap (PBE+D3): 1.85 eV, direct, at Γ."]}, "run_times": {"this_calculation": ["PBE+D3 single point, 2 runs (8 atoms): 3 s (75 k-points, spin-polarised) and 3 s (245 k-points) on 4 vCPUs (AMD EPYC).", "PBE+D3 relaxation (8 atoms, 75 k-points, 5 steps): 6 s on 4 vCPUs (AMD EPYC).", "PBE+D3 single point with band energies, 2 runs (8 atoms, 75 k-points): 2 s (bands at 3 k-points) and 5 s (bands at 55 k-points) on 4 vCPUs (AMD EPYC).", "s-dftd3, D3 dispersion energies at several volumes (8 atoms): 1 s on 4 vCPUs (AMD EPYC).", "Together these used 80 vCPU-seconds."]}}